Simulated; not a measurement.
{"material": "amorphous SiO₂/largely crystalline HfO₂ with an oxide layer of 75% Be and 25% Y", "family": "dipole layers between amorphous silica and largely crystalline hafnia", "design": {"dopant": "Be", "codopant": "Y", "share": 25}, "added_cations_1e14_per_cm2": {"Be": 5.44, "Y": 1.81}, "method": "Learned potentials made this structure. NEP89 quenched the two films, and PET-MAD relaxed them, and then, with every mass set to 25 u, melted the middle of the stack at 5000 K, held it at 3200 K for 4.5 ps, cooled it to 1400 K in 9 ps and then to 100 K, and relaxed it. r²SCAN at 500 eV (PAW, Γ point, dipole correction) then relaxed it for up to 12 steps, towards 0.12 eV/Å. Atoms tagged 0 stayed where the potentials put them, and those tagged 2 moved as one body. The undoped stacks' and crystalline oxides' values were calculated beforehand in the DFT code, with the same PAW files. A threshold shift is the vacuum step of a blank, which is the same stack with a layer of HfO₂, less this stack's.", "check_against_measurements": "This method missed its check: for six elements, differences between mean shifts were 0.32 V off, where 0.25 was allowed and predicting no change gives 0.44. That supports a large change's direction, and not its size. The other quantities are unchecked. No measured shift was compared for Be. Measured with Y alone, in other stacks: −0.14 V for 0.1 nm of its oxide, and −0.22 V for 0.7 nm (Zheng et al., IEEE Transactions on Electron Devices, 2022).", "limits": "There is no silicon channel, gate metal or fixed charge, and the layer was put at the interface by hand. The potentials have no explicit long-range electrostatics. PET-MAD's energies favour large dipoles more than r²SCAN's do, so it probably exaggerates differences between layers. The slab's free faces can set its gap. The melt's height is fixed by an assumed volume for each oxide, which the added thickness mostly repeats.", "note": "This is one small glass. Its step scatters from glass to glass by 0.6 to 1.2 V, depending on the layer, so only the mean of many is a prediction. A state's shares are as the DFT code divides it among the atoms, and another division would give other shares.", "zero_of_the_shifts": "The blank only adds HfO₂ to HfO₂, which should shift nothing, yet its vacuum step lies 0.26 ± 0.05 V from that of the stack with no layer, for an unknown cause. So the zero of these shifts is unsure by about that much, and those from the blank were mostly more negative than the measured ones. This layer's mean shift is negative from the blank and positive from the stack with no layer, so the calculation doesn't show which way it moves a threshold.", "threshold_shift_of_all_cells_V": {"mean": -0.084, "standard_error": 0.073, "cells": 128, "mean_from_the_stack_with_no_layer": 0.18}, "r2SCAN": {"vacuum_step_hafnia_less_silica_eV": -0.711, "slab_gap_eV": 3.983, "highest_filled_state_shares": {"O": 0.92, "Si": 0.0, "Hf": 0.04, "Be": 0.0, "Y": 0.04}, "lowest_empty_state_shares": {"O": 0.4, "Si": 0.0, "Hf": 0.59, "Be": 0.0, "Y": 0.0}, "threshold_shift_V": -1.151, "largest_force_left_eV_per_angstrom": 0.063, "dopants": {"Be": {"effective_coordination_number": 3.22, "oxygen_bond_angstrom": 1.565, "share_of_its_oxygens_on_Si": 0.33, "share_of_its_oxygens_on_Hf": 0.67}, "Y": {"effective_coordination_number": 4.66, "oxygen_bond_angstrom": 2.25, "share_of_its_oxygens_on_Si": 0.58, "share_of_its_oxygens_on_Hf": 0.42}}, "Si_O_Si_bridges": 42, "oxygens_on_one_Si": 12, "O_O_bonds": 0}, "structure_from_the_learned_potentials": {"cell_angstrom": [10.5, 10.5, 28.0], "elements": "O O O O Si O Si O O O O O Si O O Si Si Si O Si Si O O O Si O Si O O Si O O O Si O O O O O Si Si O O Si O O O O O Si Si O O O O O O Si Si O Si O O O Si Si O O Si O O Si O Hf Hf O O O O O O O O O O O O Hf O O Hf Hf O O O Hf Hf O O Hf O Hf Hf O Hf Hf Hf Hf O O Hf O Hf O O O O O O O O O O Hf O O O O Hf Hf Hf Hf O O O O Hf O Hf O O Hf O O O Be O O O O Be O Y Be O Be Be Y O Be O", "tags": "01001111001000010100011011110001001000001110110010001011111100011010110121211222221112211222122211121112112111222212111121112122211212222221211111111111111111111", "positions_angstrom": [[7.958, 3.794, 7.646], [6.233, 8.848, 10.11], [5.118, 6.359, 5.346], [9.864, 5.05, 6.095], [3.093, 9.208, 9.655], [0.845, 3.341, 9.914], [3.052, 6.265, 10.551], [6.965, 0.17, 12.121], [9.252, 0.925, 7.797], [0.346, 1.408, 5.664], [3.699, 5.846, 9.099], [6.62, 9.999, 7.66], [1.799, 3.466, 8.608], [5.679, 4.941, 7.435], [5.818, 0.955, 5.487], [9.509, 6.851, 14.566], [1.825, 1.175, 6.342], [6.37, 9.228, 11.71], [1.164, 7.209, 6.553], [4.845, 2.131, 6.038], [5.746, 4.946, 5.802], [5.911, 3.936, 9.653], [4.162, 5.167, 11.311], [1.703, 10.051, 6.348], [0.813, 4.208, 11.31], [4.993, 9.174, 12.544], [8.242, 6.791, 12.004], [7.456, 5.406, 12.356], [5.318, 7.782, 7.676], [0.31, 5.913, 7.127], [3.46, 8.271, 6.001], [2.972, 8.628, 13.921], [8.858, 8.914, 8.826], [5.643, 9.071, 8.609], [3.343, 7.85, 10.577], [2.117, 8.838, 8.426], [7.311, 4.863, 5.337], [4.976, 3.59, 5.286], [1.847, 2.175, 7.63], [2.095, 8.552, 6.828], [9.566, 7.577, 9.418], [0.393, 9.69, 12.524], [7.997, 0.919, 10.008], [9.296, 1.217, 6.168], [8.313, 3.082, 14.672], [3.322, 3.402, 9.243], [4.357, 10.012, 8.927], [9.771, 6.56, 8.152], [8.618, 6.759, 10.429], [6.4, 3.652, 8.119], [5.002, 7.804, 6.076], [8.697, 2.614, 5.592], [0.321, 8.13, 10.332], [8.28, 0.032, 5.618], [10.375, 0.166, 10.044], [7.346, 2.872, 11.755], [1.587, 5.678, 10.917], [9.046, 0.056, 9.124], [7.914, 1.386, 11.593], [5.161, 7.002, 14.096], [6.719, 10.214, 6.023], [3.318, 1.574, 5.764], [5.481, 2.404, 7.548], [9.752, 4.298, 11.782], [0.697, 9.611, 10.914], [8.514, 4.124, 6.15], [2.244, 10.075, 10.71], [6.064, 8.851, 5.398], [4.387, 4.498, 9.749], [7.292, 8.055, 12.296], [1.253, 4.799, 7.859], [4.572, 8.538, 13.978], [6.205, 2.379, 20.89], [8.566, 9.356, 18.629], [7.67, 2.377, 22.283], [0.256, 0.628, 14.595], [9.957, 4.012, 18.996], [0.952, 5.879, 20.894], [0.952, 9.384, 20.89], [0.955, 2.382, 20.9], [8.928, 9.392, 20.693], [3.716, 7.633, 22.649], [9.974, 0.697, 18.997], [9.121, 1.835, 16.813], [0.342, 7.623, 15.146], [6.522, 4.125, 22.713], [3.679, 9.394, 20.694], [0.412, 0.818, 16.931], [9.823, 6.076, 17.324], [3.714, 4.131, 22.66], [5.092, 7.628, 21.184], [7.675, 5.876, 22.282], [5.045, 2.236, 17.296], [1.277, 7.632, 22.702], [8.93, 2.38, 20.701], [5.086, 0.63, 21.183], [5.66, 4.299, 16.884], [1.678, 9.665, 16.365], [6.732, 8.833, 17.39], [10.336, 0.632, 21.185], [4.816, 4.287, 18.927], [6.38, 7.306, 15.854], [0.835, 7.936, 17.458], [6.528, 7.627, 22.709], [3.47, 6.113, 18.445], [5.812, 0.212, 17.049], [7.675, 9.381, 22.279], [3.539, 2.379, 18.589], [0.779, 3.08, 16.046], [10.239, 7.903, 19.11], [2.424, 5.879, 22.279], [6.202, 9.379, 20.894], [2.423, 2.381, 22.288], [8.962, 4.131, 22.656], [2.383, 4.152, 18.51], [1.27, 0.629, 22.712], [6.762, 6.282, 17.595], [1.534, 3.558, 12.578], [7.708, 7.619, 19.308], [7.503, 3.901, 18.043], [8.962, 0.629, 22.658], [1.932, 1.487, 17.951], [4.915, 7.704, 19.09], [8.431, 5.746, 18.644], [6.519, 0.63, 22.708], [9.814, 9.46, 17.078], [3.712, 0.632, 22.656], [1.274, 4.133, 22.714], [10.34, 7.632, 21.181], [8.478, 2.23, 18.65], [1.261, 9.257, 14.498], [10.338, 4.129, 21.188], [7.282, 0.592, 18.554], [8.929, 5.882, 20.697], [8.966, 7.633, 22.65], [3.682, 5.877, 20.696], [2.423, 9.384, 22.278], [3.679, 2.384, 20.702], [5.087, 4.126, 21.188], [9.299, 1.376, 12.471], [6.203, 5.875, 20.897], [0.733, 4.477, 17.422], [4.537, 6.036, 16.793], [2.571, 8.143, 18.524], [9.54, 7.052, 12.943], [3.734, 9.142, 19.093], [6.922, 0.976, 15.727], [1.829, 6.171, 17.151], [4.404, 0.188, 18.761], [6.88, 5.26, 15.296], [6.379, 7.632, 18.492], [8.193, 7.581, 15.149], [10.454, 3.137, 14.008], [8.058, 1.926, 15.619], [9.582, 5.243, 14.78], [10.129, 0.388, 13.179], [8.206, 4.546, 14.995], [5.46, 4.854, 13.524], [5.201, 9.133, 15.379], [8.221, 4.117, 11.844], [4.806, 3.819, 15.147]]}, "structure_after_r2SCAN": {"cell_angstrom": [10.5, 10.5, 28.0], "elements": "O O O O Si O Si O O O O O Si O O Si Si Si O Si Si O O O Si O Si O O Si O O O Si O O O O O Si Si O O Si O O O O O Si Si O O O O O O Si Si O Si O O O Si Si O O Si O O Si O Hf Hf O O O O O O O O O O O O Hf O O Hf Hf O O O Hf Hf O O Hf O Hf Hf O Hf Hf Hf Hf O O Hf O Hf O O O O O O O O O O Hf O O O O Hf Hf Hf Hf O O O O Hf O Hf O O Hf O O O Be O O O O Be O Y Be O Be Be Y O Be O", "tags": "01001111001000010100011011110001001000001110110010001011111100011010110121211222221112211222122211121112112111222212111121112122211212222221211111111111111111111", "positions_angstrom": [[7.958, 3.794, 7.646], [6.216, 8.795, 10.097], [5.118, 6.359, 5.346], [9.864, 5.05, 6.095], [3.099, 9.191, 9.655], [0.844, 3.304, 9.89], [3.014, 6.238, 10.522], [6.765, 0.186, 12.056], [9.252, 0.925, 7.797], [0.346, 1.408, 5.664], [3.669, 5.835, 9.06], [6.62, 9.999, 7.66], [1.799, 3.466, 8.608], [5.679, 4.941, 7.435], [5.818, 0.955, 5.487], [9.407, 6.567, 14.469], [1.825, 1.175, 6.342], [6.317, 9.18, 11.698], [1.164, 7.209, 6.553], [4.845, 2.131, 6.038], [5.746, 4.946, 5.802], [5.905, 3.944, 9.645], [4.123, 5.132, 11.262], [1.703, 10.051, 6.348], [0.753, 4.182, 11.273], [4.936, 8.992, 12.497], [8.185, 6.759, 11.944], [7.37, 5.383, 12.228], [5.318, 7.782, 7.676], [0.31, 5.913, 7.127], [3.46, 8.271, 6.001], [2.843, 8.306, 13.741], [8.858, 8.914, 8.826], [5.643, 9.071, 8.609], [3.329, 7.816, 10.55], [2.117, 8.838, 8.426], [7.311, 4.863, 5.337], [4.976, 3.59, 5.286], [1.847, 2.175, 7.63], [2.095, 8.552, 6.828], [9.543, 7.565, 9.401], [0.318, 9.542, 12.434], [7.974, 0.87, 9.999], [9.296, 1.217, 6.168], [8.191, 2.79, 14.564], [3.33, 3.387, 9.211], [4.357, 10.012, 8.927], [9.771, 6.56, 8.152], [8.558, 6.759, 10.372], [6.4, 3.652, 8.119], [5.002, 7.804, 6.076], [8.697, 2.614, 5.592], [0.337, 8.075, 10.262], [8.28, 0.032, 5.618], [10.391, 0.14, 10.007], [7.294, 2.833, 11.73], [1.555, 5.645, 10.888], [9.046, 0.045, 9.118], [7.824, 1.327, 11.58], [5.063, 6.722, 13.914], [6.719, 10.214, 6.023], [3.318, 1.574, 5.764], [5.481, 2.404, 7.548], [9.673, 4.238, 11.635], [0.693, 9.554, 10.855], [8.514, 4.124, 6.15], [2.238, 10.045, 10.707], [6.064, 8.851, 5.398], [4.375, 4.498, 9.707], [7.366, 8.111, 12.276], [1.253, 4.799, 7.859], [4.446, 8.243, 13.851], [6.044, 2.01, 20.704], [8.424, 8.982, 18.445], [7.509, 2.008, 22.097], [0.137, 0.325, 14.538], [9.787, 3.646, 18.828], [0.791, 5.51, 20.708], [0.791, 9.015, 20.704], [0.794, 2.014, 20.714], [8.767, 9.024, 20.506], [3.555, 7.264, 22.463], [9.825, 0.333, 18.817], [9.012, 1.499, 16.644], [0.252, 7.293, 15.063], [6.361, 3.756, 22.526], [3.518, 9.025, 20.508], [0.268, 0.452, 16.784], [9.667, 5.696, 17.146], [3.553, 3.762, 22.474], [4.931, 7.259, 20.998], [7.514, 5.507, 22.096], [4.876, 1.874, 17.072], [1.116, 7.263, 22.516], [8.769, 2.011, 20.515], [4.925, 0.261, 20.996], [5.511, 3.93, 16.675], [1.582, 9.321, 16.211], [6.607, 8.477, 17.229], [10.175, 0.263, 20.999], [4.679, 3.917, 18.721], [6.234, 6.968, 15.715], [0.731, 7.587, 17.3], [6.366, 7.258, 22.522], [3.35, 5.752, 18.265], [5.674, -0.124, 16.869], [7.514, 9.012, 22.093], [3.404, 2.015, 18.41], [0.681, 2.794, 15.893], [10.101, 7.535, 18.922], [2.263, 5.51, 22.093], [6.041, 9.01, 20.708], [2.262, 2.012, 22.102], [8.801, 3.762, 22.47], [2.248, 3.796, 18.378], [1.11, 0.26, 22.525], [6.614, 5.923, 17.432], [1.441, 3.52, 12.547], [7.576, 7.248, 19.141], [7.356, 3.521, 17.812], [8.8, 0.26, 22.471], [1.792, 1.15, 17.78], [4.79, 7.344, 18.904], [8.28, 5.374, 18.461], [6.358, 0.261, 22.522], [9.691, 9.098, 16.904], [3.552, 0.263, 22.47], [1.113, 3.764, 22.528], [10.178, 7.263, 20.994], [8.333, 1.869, 18.473], [1.138, 8.935, 14.367], [10.177, 3.76, 21.002], [7.142, 0.238, 18.37], [8.768, 5.513, 20.51], [8.806, 7.264, 22.464], [3.521, 5.508, 20.51], [2.262, 9.015, 22.092], [3.518, 2.015, 20.516], [4.926, 3.757, 21.001], [9.209, 1.207, 12.442], [6.042, 5.506, 20.711], [0.606, 4.126, 17.302], [4.392, 5.674, 16.592], [2.459, 7.795, 18.345], [9.514, 6.892, 12.867], [3.616, 8.785, 18.918], [6.824, 0.628, 15.568], [1.693, 5.812, 17.012], [4.28, -0.159, 18.601], [6.751, 4.943, 15.131], [6.258, 7.27, 18.323], [8.065, 7.253, 15.03], [10.362, 2.908, 13.906], [7.947, 1.601, 15.469], [9.451, 4.954, 14.594], [10.029, 0.179, 13.131], [8.09, 4.248, 14.876], [5.404, 4.534, 13.339], [5.022, 8.816, 15.275], [8.158, 4.102, 11.737], [4.691, 3.484, 14.917]]}, "run_times": ["melt and quench of 2 cells with the learned potential PET-MAD, 64 runs (161 atoms): 2,073 to 7,025 s each on 4 vCPUs (AMD EPYC, Intel Xeon).", "r²SCAN relaxation, 128 runs (161 atoms): 112 to 794 s each on 16 vCPUs (AMD EPYC, Intel Xeon).", "HSE06 single point, 4 runs (161 atoms): 350 to 705 s each on 16 vCPUs (AMD EPYC, Intel Xeon)."]}